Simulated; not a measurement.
{"formula": "MoS2", "space_group": "P6_3/mmc", "property": "point defect", "of": {"defect": "W on Mo's site"}, "method": {"name": "HSE06 supercell at one k-point, with the atoms relaxed from where r²SCAN+rVV10 left them after a search in PBEsol, and corrected for its size, with r²SCAN+rVV10's changes of energy in a larger supercell of 114 atoms", "program": "VASP 6.6.1, with our DFT code for the band gap and the permittivities, and pydefect 0.10.1 for the correction", "known_error": "This sort of defect wasn't checked systematically, but donors' levels deeper than 0.1 eV were 0.3 eV from measured ones on average, and anion vacancies' 0.5 eV; those tests had no larger supercell and no relaxation in the hybrid."}, "notes": ["Charges from +2 to 0 were calculated, in a supercell of 54 atoms whose images lie 9.5 Å apart. There, at one mean-value k-point, away from Γ, VASP relaxed nine defect structures with PBEsol, and then, with r²SCAN+rVV10, the best at each charge that the defect held. A relaxation stops, often at its first step in the second functional, once it is predicted to gain under 4 meV more in the first or 8 meV in the second, and that gain is counted. One that runs out of steps may have up to 50 meV left. The size correction (after Kumagai and Oba) uses a static permittivity of 5.6 to 14.8 by axis.", "Only the nearest neighbours are listed, so longer bonds may be left out."], "caution": "Some of these results are doubtful; see the notes after them.", "values": {"host_band_gap_eV": 1.35, "stable_charges": [0], "further_charges_may_be_stable": true, "transition_levels": []}, "structure": {"cell": {"a": 3.176, "c": 12.514}, "sites": [["Mo", "2b", 0, 0, 0.25], ["S", "4f", "1/3", "2/3", 0.1258]], "relaxed_in": "r²SCAN+rVV10", "starting_structure": "a calculated one from the Materials Project"}, "ground_state": {"method": "r²SCAN+rVV10", "program": "our DFT code", "energy_above_hull_meV_per_atom": 5, "magnetic_order": "none"}, "notes_on_the_results": {"notes": ["The perfect crystal gains by a distortion that a defect or a carrier set off in another calculation, so it is probably unstable at 0 K, and these numbers are for the undistorted form.", "VASP then relaxed the perfect cell and one of the defect's structures in HSE06, on the same lattice but without dispersion forces. The perfect cell's atoms moved by up to 0.02 Å, which gained 0.19 eV, and the defect's structures were given the same moves beforehand. The valence-band top is the perfect cell's highest level, moved by r²SCAN's step from its k-point to the true top. The gap of 1.35 eV is HSE06's by our DFT code on r²SCAN's structure, less the 0.09 eV by which relaxing narrowed it at the cell's k-point.", "With r²SCAN+rVV10, VASP also relaxed the states that are stable or nearly so in a larger supercell, of 114 atoms whose images lie 13.8 Å apart, and corrected them likewise. That changed their energies by 0.00 eV at 0. HSE06 wasn't run in that cell, and its energies at those charges are given the same changes.", "The defect is neutral at every Fermi level, with no level found in the gap. No positive state was found to be stable in the gap. No negative state was found to be stable in the gap.", "Counting from the valence-band top, the study from r²SCAN+rVV10's energies, in HSE06's gap of 1.44 eV on r²SCAN's structure, has no level in the gap.", "At a charge of 0, it has 6 S at 2.39 Å, where Mo had 6 S at 2.39 Å.", "The defect's own relaxation in HSE06 gained 0.00 eV at 0.", "Where W has a partly filled d or f shell, its levels are less sure, since its starting structures and spins are r²SCAN's, and a hybrid too can misplace such a shell. No run was made at a negative charge, since the search stops where PBEsol shows no level of the defect's own for more electrons, so such a state isn't ruled out.", "The remaining notes are on the crystal's structure and ground state.", "The crystal lies 5 meV per atom above another structure of this formula, a measured one (COD 1531960) in space group P6_3/mmc too but with its atoms arranged differently.", "At its size, the gap in r²SCAN+rVV10 is typically 20 to 40% too narrow, by our tests, and can be under half the real one."]}, "run_times": {"this_property": ["Our DFT code, r²SCAN single point, 2 runs (6 atoms): 3 s (98 k-points) and 3 s (432 k-points) on 4 vCPUs.", "Our DFT code, r²SCAN single point with band energies, 4 runs (6 atoms): from 3 s (98 k-points, bands at 6 k-points) to 6 s (243 k-points, bands at 4 k-points) on 4 vCPUs, summing to 18 s.", "Our DFT code, HSE06 single point with band energies (6 atoms, 243 k-points, bands at 3 k-points): 27 s on 16 vCPUs (AMD EPYC).", "Our DFT code, r²SCAN DFPT Γ-point phonons, permittivity and Born charges with their ground state (6 atoms, 243 k-points, 243-point k-mesh for the density and further k-points of its own for the field's response): 13 s on 16 vCPUs (AMD EPYC).", "pydefect, finite-size charge corrections, 3 runs: 2 to 4 s each on 4 vCPUs (Intel Xeon), summing to 9 s.", "Its runs, timed or not, include those on the perfect crystal, and the semilocal search for the defect's structures."]}}